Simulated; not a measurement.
{"formula": "InSbO4", "space_group": "P2_1/c", "property": "point defect", "of": {"defect": "Sb on In's site"}, "method": {"name": "HSE06 supercell at one k-point, with the atoms held where r²SCAN left them after a search in PBEsol, and corrected for its size", "program": "VASP 6.6.1, with our DFT code for the band gap and the permittivities, and pydefect 0.10.1 for the correction"}, "notes": ["Charges from +2 to 0 were calculated, in a supercell of 72 atoms whose images lie 9.6 Å apart. There, at one mean-value k-point, away from Γ, VASP relaxed ten defect structures with PBEsol, and then, with r²SCAN, the best at each charge that the defect held. A relaxation stops, often at its first step in the second functional, once it is predicted to gain under 4 meV more in the first or 8 meV in the second, and that gain is counted. One that runs out of steps may have up to 50 meV left. The size correction (after Kumagai and Oba) uses a static permittivity of 9.8 to 13.0 by axis.", "Only the nearest neighbours are listed, so longer bonds may be left out.", "The remaining notes are on the crystal's structure and ground state.", "The gap of an oxide of Zn, Cd, In or tetravalent Sn in r²SCAN is often half the real one."], "caution": "Some of these results are doubtful; see the notes after them.", "values": {"host_band_gap_eV": 2.74, "stable_charges": [2, 1, 0], "further_charges_may_be_stable": true, "transition_levels": [{"charges": "+2/+1", "above_valence_band_eV": 2.64, "below_conduction_band_eV": 0.1, "kind": "shallow donor"}, {"charges": "+1/0", "above_valence_band_eV": 2.71, "below_conduction_band_eV": 0.02, "kind": "shallow donor"}]}, "structure": {"cell": {"a": 5.754, "b": 4.802, "c": 5.691, "beta": 111.22}, "sites": [["In", "2a", 0, 0, 0], ["Sb", "2d", 0.5, 0, 0.5], ["O", "4e", 0.1712, 0.1714, 0.3686], ["O", "4e", 0.3631, 0.7141, 0.6737]], "relaxed_in": "r²SCAN", "starting_structure": "a calculated one from the Alexandria database"}, "ground_state": {"method": "r²SCAN", "program": "our DFT code", "energy_above_hull_meV_per_atom": 0, "magnetic_order": "none"}, "notes_on_the_results": {"notes": ["VASP then ran HSE06 on two of the defect's structures and on the perfect cell, with the atoms held. Those are the states that were stable in r²SCAN or might become so, and the hybrid hasn't tested any other charge. The valence-band top is the perfect cell's highest level, moved by r²SCAN's step from its k-point to the true top, and the gap of 2.7 eV is HSE06's by our DFT code. These values leave out spin–orbit coupling, which hardly changes the ground state's gap.", "As the Fermi level rises through the gap, the defect's charge goes from +2 to +1, then 0. (+2/+1) is shallow: no deeper state of its electron was found, and a hydrogen-like model with a calculated band mass of 0.24 free-electron masses binds it by roughly 0.095 eV. (+1/0) is shallow: no deeper state of its electron was found, and a hydrogen-like model with a calculated band mass of 0.24 free-electron masses binds it by roughly 0.024 eV. No negative state was found to be stable in the gap.", "Counting from the valence-band top, the study from r²SCAN's energies, in the same gap, has (+2/+1) shallow, about 0.095 eV from the conduction-band bottom by a hydrogen-like model; (+1/0) shallow, about 0.024 eV from the conduction-band bottom by a hydrogen-like model.", "At a charge of +2, it has 6 O at 2.00 to 2.06 Å, where In had 6 O at 2.13 to 2.21 Å.", "No run was made at a negative charge, since the search stops where PBEsol shows no level of the defect's own for more electrons, so such a state isn't ruled out.", "A shallow level's depth isn't the hybrid's own, since the model takes its mass and permittivity from the study in r²SCAN. HSE06 often makes so wide a gap too narrow, by a few tenths of an eV or, in the widest, by over 2 eV, so levels may lie further from one edge or both than is given, and one just inside the true gap may be missed."], "on_the_method": {"known_error": "This sort of defect wasn't checked systematically, but donors' levels deeper than 0.1 eV were 0.3 eV from measured ones on average, and anion vacancies' 0.5 eV."}}, "run_times": {"this_property": ["Our DFT code, r²SCAN single point (12 atoms, 64 k-points): 11 s on 4 vCPUs (AMD EPYC).", "Our DFT code, HSE06 single point (12 atoms, 64 k-points): 28 s on 16 vCPUs (AMD EPYC).", "Our DFT code, r²SCAN single point with band energies (12 atoms, 126 k-points, bands at 4 k-points): 13 s on 4 vCPUs (AMD EPYC).", "Our DFT code, r²SCAN DFPT Γ-point phonons, permittivity and Born charges with their ground state (12 atoms, 96 k-points, further k-points of its own for the field's response): 83 s on 16 vCPUs (AMD EPYC).", "pydefect, finite-size charge corrections, 10 runs: 2 to 7 s each on 4 vCPUs, summing to 31 s.", "Its runs, timed or not, include those on the perfect crystal, and the semilocal search for the defect's structures."]}}